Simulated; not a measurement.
{"formula": "MgSnSb2", "space_group": "I-42d", "property": "refractive index and optical absorption", "method": {"name": "r²SCAN+rVV10 by independent particles, moved to HSE06's gap, without excitons, local fields, phonons or spin–orbit coupling", "program": "dft", "known_error": "In our tests on 54 crystals with direct gaps over 1.2 eV, it missed the refractive index measured below the gap by 3% on average, while Abbe numbers were about a quarter too high, and absorption near the edge was often only half the measured."}, "notes": ["The onsets share the error of HSE06's gap. In our tests on 150 semiconductors to which it gave 1 to 4 eV, HSE06 missed the measured gap by 0.3 eV on average, and was up to about 1 eV too narrow in ionic ones.", "The remaining notes are on the crystal's structure and ground state.", "Without spin–orbit coupling, a narrow gap in r²SCAN+rVV10 of a compound of Sb, Te, Hg or Tl can be too wide as well as too narrow.", "With spin–orbit coupling a gap in r²SCAN+rVV10 is usually too narrow, so it needn't be nearer the real one than the gap without."], "caution": "Some of these results are doubtful; see the notes after them.", "values": {"refractive_index_at_long_wavelengths": 3.42, "electronic_permittivity": 11.7, "refractive_index_at_589_nm": 3.66, "refractive_index_at_589_nm_by_polarisation": {"across c": 3.75, "along c": 3.45}, "birefringence_at_long_wavelengths": 0.049, "birefringence_at_589_nm": 0.3, "abbe_number": null, "onset_of_direct_absorption_at_1_per_μm_eV": 1.14, "onset_above_band_gap_eV": 0.11, "onset_of_direct_absorption_at_10_per_μm_eV": 1.75, "direct_absorption_at_589_nm_per_μm": 41, "efficiency_of_an_ideal_solar_cell_0.5_μm_thick_by_direct_absorption_percent": 28.5}, "structure": {"cell": {"a": 6.538, "c": 12.846}, "sites": [["Mg", "4a", 0, 0, 0], ["Sn", "4b", 0, 0, 0.5], ["Sb", "8d", 0.249, 0.25, 0.125]], "relaxed_in": "r²SCAN+rVV10", "starting_structure": "a calculated one, made by putting other elements into a structure from the Materials Project or the Crystallography Open Database and relaxing it with the learned potential PET-OMat"}, "ground_state": {"method": "r²SCAN+rVV10", "program": "dft", "energy_above_hull_meV_per_atom": 23, "magnetic_order": "none"}, "notes_on_the_results": {"notes": ["Every transition is moved up by 0.22 eV, which makes the least direct gap 1.03 eV, as in HSE06. That is also its band gap.", "The transition across r²SCAN+rVV10's least direct gap, at Γ, is allowed: its Kane energy 2|p|²/m is 3.9 eV, as a mean over polarisations (0.00 across c and 12 along c). Another strong transition lies only 0.09 eV higher, and isn't counted.", "The polarisations' onsets lie close together: their spread, from where one reaches 1 per μm to where all do, is 0.08 eV.", "Up to 8 eV, the mean ε₂, smoothed, has peaks of 14 at 2.0 eV and 16 at 4.0 eV.", "Light of 589 nm lies above the direct gap, so the index there is the real part of a complex one, which we haven't tested and which can change fast with the wavelength. The mean index doesn't rise from 656 nm to 486, where it is 4.62 and 3.51, so it has no Abbe number.", "Sunlight (AM1.5G) offers 46.8 mA/cm² above the band gap of 1.03 eV, of which a film 500 nm thick on a mirror, with no reflection at its front, absorbs 42.2. With only the radiative loss of a perfect absorber with that gap, a film's efficiency would be 28.5%.", "Spin–orbit coupling, which is left out, narrows the least direct gap by 0.22 eV, and may move the onsets by as much."]}, "run_times": {"this_property": ["HSE06 single point with band energies (8 atoms, 75 k-points, bands at 2 k-points): 2.5 min on 16 vCPUs (Intel Xeon).", "r²SCAN+rVV10 single point with independent-particle optics, 2 runs (8 atoms, 147 k-points): 24 s (1 k-point for the optics, 14 empty bands) and 5.5 min (48 empty bands) on 4 vCPUs (AMD EPYC).", "Together these used 64 vCPU-minutes."]}}